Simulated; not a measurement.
{"material": "amorphous C₄₀H₃₈Si₂₂ at 1.772 g/cm³", "family": "covalent amorphous films", "design": {"base": "C", "second": "Si", "second_percent": 22, "third": "H", "third_percent": 38, "fourth": null, "fourth_percent": 0, "packing": 77}, "nominal_atomic_percent": {"C": 40.0, "H": 38.0, "Si": 22.0}, "method": "One cell of this glass, which learned potentials quenched from the melt and DFT then relaxed. One cell's values scatter about the glass's. Springs hindered gas molecules from forming while it was hot, and where there is Si they also hinder any O from bonding to C or H. The density is an input. So fast a quench leaves far more dangling bonds than a real film has, and the composition may really crystallise or unmix. VASP then calculated the cells in r²SCAN+rVV10 at one k-point, without spin. A cell counts as relaxed if no force is over 0.15 eV/Å. A learned potential proposes how the ions follow a strain or a field, and directions in which it slides are pinned. That can leave one cell's modulus a fifth too high. The moduli are Voigt's averages, an upper bound. Neighbours are counted within 0.4 Å of the sum of their covalent radii but not across four-membered rings, and their means are over the atoms other than hydrogen. The mean bond length averages each kind of bond's median, and leaves out bonds to hydrogen. The formation energy is from the elements' crystals and molecules, whose runs had their own cutoff and k-meshes, with no correction. The electrons' responses are plain r²SCAN's. The spectrum is of independent electrons on a finer mesh, with the empty bands raised by HSE06's shift. The index is at 633 nm, from ε∞ in a finite field, with that spectrum's dispersion. A defect's absorption can pull a cell's index below √ε∞.", "check_against_measurements": {"summary": "Against measurements on deposited films, at their measured densities, this method's mean error, and its root-mean-square error in a change, were: Young's modulus 15% high and 31% (9 cases, and 4 with no value); index 31% high and 76% (10 cases, and 7 with no value); dielectric constant κ 4% low and 23% (13 cases, and 1 with no value). Over amorphous materials of all sorts, they were 1% high and 2% for 50 bond lengths, and 1% high and 13% for 53 coordination numbers. The index did no better than predicting no change. No formation energy or thermal conductivity was compared.", "properties": {"Young's modulus": {"bar": "missed, with an error in a change of 31%, against a bar of 22% and 143% for predicting no change", "least_change_taken_as_resolved": "37%"}, "dielectric constant κ": {"bar": "missed, with an error in a change of 23%, against a bar of 15% and 40% for predicting no change", "least_change_taken_as_resolved": "27%"}, "mean bond length": {"bar": "missed, with an error in a change of 2.7% among films, against a bar of 2% and 22% for predicting no change", "least_change_taken_as_resolved": "4%"}, "mean coordination number": {"bar": "missed, with an error in a change of 13% (15% among films), against a bar of 10% and 69% for predicting no change", "least_change_taken_as_resolved": "17%"}}, "failed": {"refractive index": "an error in a change of 76%, against a bar of 3.5% and 18% for predicting no change"}}, "atoms_in_the_cell": {"C": 55, "H": 52, "Si": 30}, "density_g_per_cm3": 1.772, "youngs_modulus_gpa": 91.244, "mean_coordination": 3.929, "mean_bond_length_angstrom": 1.833, "formation_energy_ev_per_atom": 0.046, "pressure_gpa": -1.118, "static_dielectric_constant": 5.311, "refractive_index": 2.028, "bulk_modulus_gpa": 51.24, "shear_modulus_gpa": 37.917, "electronic_dielectric_constant": 3.95, "hse06_gap_between_levels_at_gamma_ev": 1.158, "failures": [], "structure_from_the_learned_potential": {"cubic_cell_side_angstrom": 11.339, "positions_angstrom": {"C": [[9.794, 10.572, 0.463], [3.894, 6.957, 8.162], [8.075, 9.892, 8.752], [0.24, 9.789, 9.608], [3.797, 0.343, 9.547], [7.023, 4.182, 8.374], [4.767, 2.406, 7.208], [8.532, 3.769, 8.545], [1.677, 3.538, 11.118], [5.158, 6.03, 10.411], [3.327, 1.788, 2.87], [3.136, 7.937, 7.191], [9.965, 3.687, 5.788], [0.672, 6.596, 1.603], [6.415, 9.813, 3.058], [3.312, 4.975, 6.854], [7.656, 7.047, 9.323], [8.29, 1.053, 6.895], [5.288, 9.142, 9.549], [2.686, 8.091, 10.796], [2.155, 5.592, 5.97], [3.826, 2.604, 1.679], [4.824, 5.358, 6.528], [2.925, 0.653, 10.605], [9.786, 7.292, 10.577], [10.631, 2.325, 5.552], [6.734, 1.115, 9.176], [2.04, 11.131, 0.183], [4.656, 3.008, 10.309], [0.636, 8.421, 5.705], [7.737, 3.265, 0.346], [0.334, 4.1, 8.444], [3.178, 5.529, 8.29], [3.54, 6.562, 1.911], [3.115, 0.645, 5.817], [6.192, 7.642, 7.031], [0.098, 11.336, 6.802], [5.071, 10.373, 2.483], [2.563, 10.737, 5.129], [8.272, 7.235, 10.708], [4.732, 9.955, 1.071], [2.292, 1.913, 5.71], [6.766, 0.532, 10.645], [6.014, 1.035, 4.475], [0.71, 7.231, 8.528], [5.346, 2.283, 1.738], [5.267, 6.5, 7.55], [9.056, 10.984, 4.481], [9.741, 0.821, 9.4], [10.873, 1.374, 10.334], [2.179, 4.982, 10.751], [1.327, 2.883, 8.022], [9.383, 9.396, 8.069], [2.689, 9.311, 7.79], [5.465, 10.785, 7.054]], "H": [[8.451, 6.855, 8.592], [9.742, 9.551, 0.843], [5.554, 9.977, 6.324], [5.723, 8.23, 6.246], [6.534, 3.539, 9.107], [4.935, 5.701, 5.494], [7.691, 1.658, 6.203], [2.077, 10.96, 4.178], [8.577, 2.926, 11.088], [2.541, 5.901, 4.992], [6.406, 2.057, 4.423], [5.596, 5.913, 0.06], [10.248, 7.648, 0.157], [10.155, 6.269, 10.447], [3.028, 0.422, 6.905], [9.206, 9.115, 7.026], [10.889, 8.421, 5.785], [7.586, 4.329, 0.165], [3.386, 2.444, 3.733], [11.032, 2.291, 4.531], [2.038, 0.314, 1.146], [11.148, 6.115, 1.152], [3.647, 3.675, 1.836], [0.892, 6.067, 2.534], [9.706, 10.402, 3.823], [10.439, 1.808, 11.248], [3.345, 9.999, 4.931], [9.841, 5.86, 7.364], [8.003, 6.433, 0.065], [8.908, 3.686, 5.5], [1.39, 4.84, 5.759], [1.11, 3.482, 0.716], [9.532, 11.236, 1.295], [3.725, 8.062, 6.276], [2.316, 1.384, 2.852], [4.275, 9.979, 3.123], [3.222, 7.303, 2.652], [7.072, 7.185, 6.563], [5.871, 3.03, 2.347], [2.086, 2.25, 4.706], [7.892, 8.148, 11.18], [0.899, 8.321, 4.65], [6.99, 9.327, 2.266], [7.572, 0.661, 2.43], [6.776, 3.605, 5.654], [6.218, 9.045, 3.81], [0.397, 7.617, 1.879], [10.43, 4.433, 5.135], [8.023, 3.141, 1.392], [8.821, 4.081, 9.551], [3.605, 5.603, 2.429], [4.537, 6.85, 1.589]], "Si": [[9.755, 0.621, 5.785], [4.294, 7.611, 9.894], [1.675, 8.701, 9.269], [4.202, 10.238, 8.394], [8.448, 1.888, 8.542], [4.963, 1.784, 8.949], [5.934, 3.84, 6.852], [2.231, 6.511, 0.554], [0.163, 10.993, 10.962], [4.973, 0.875, 2.918], [10.607, 10.799, 8.33], [4.95, 0.914, 6.02], [6.81, 8.542, 8.646], [0.662, 2.759, 9.734], [2.99, 3.11, 6.985], [7.129, 11.232, 7.794], [1.487, 7.18, 6.772], [3.193, 2.395, 11.282], [1.403, 5.545, 9.036], [8.529, 11.014, 10.372], [3.083, 9.567, 0.496], [7.433, 11.26, 3.753], [1.39, 10.019, 6.38], [10.524, 8.259, 9.138], [6.359, 5.824, 8.979], [0.701, 1.768, 6.629], [3.914, 4.749, 9.943], [6.187, 2.252, 0.111], [10.02, 4.393, 7.535], [5.518, 10.425, 10.888]]}}, "structure_relaxed_by_dft": {"cubic_cell_side_angstrom": 11.339, "positions_angstrom": {"C": [[9.812, 10.566, 0.479], [3.9, 6.95, 8.143], [8.078, 9.888, 8.764], [0.247, 9.789, 9.599], [3.737, 0.373, 9.474], [7.031, 4.179, 8.365], [4.766, 2.41, 7.193], [8.544, 3.774, 8.553], [1.674, 3.527, 11.109], [5.161, 6.031, 10.416], [3.349, 1.879, 2.879], [3.136, 7.923, 7.171], [9.961, 3.707, 5.764], [0.668, 6.563, 1.589], [6.282, 9.78, 3.205], [3.324, 4.978, 6.831], [7.657, 7.052, 9.353], [8.284, 1.054, 6.904], [5.278, 9.164, 9.563], [2.683, 8.081, 10.774], [2.157, 5.579, 5.943], [3.86, 2.647, 1.66], [4.828, 5.362, 6.514], [2.961, 0.642, 10.596], [9.789, 7.279, 10.587], [10.613, 2.33, 5.556], [6.713, 1.093, 9.183], [2.061, 11.1, 0.215], [4.663, 3.013, 10.294], [0.623, 8.415, 5.702], [7.792, 3.238, 0.318], [0.313, 4.104, 8.441], [3.189, 5.531, 8.27], [3.527, 6.558, 1.927], [3.115, 0.641, 5.813], [6.202, 7.635, 7.034], [0.082, 11.338, 6.795], [5.006, 10.415, 2.525], [2.55, 10.732, 5.127], [8.271, 7.266, 10.734], [4.784, 9.888, 1.111], [2.28, 1.915, 5.683], [6.78, 0.516, 10.667], [6.022, 1.054, 4.48], [0.707, 7.226, 8.515], [5.379, 2.319, 1.717], [5.271, 6.496, 7.552], [9.024, 10.95, 4.498], [9.745, 0.821, 9.411], [10.889, 1.373, 10.336], [2.194, 4.978, 10.737], [1.352, 2.854, 8.023], [9.381, 9.377, 8.061], [2.691, 9.304, 7.772], [5.46, 10.778, 7.046]], "H": [[8.45, 6.873, 8.612], [9.742, 9.541, 0.856], [5.53, 9.972, 6.307], [5.742, 8.207, 6.226], [6.516, 3.536, 9.088], [4.944, 5.718, 5.48], [7.683, 1.662, 6.213], [2.06, 10.973, 4.178], [8.638, 2.903, 11.06], [2.548, 5.932, 4.975], [6.434, 2.072, 4.453], [5.584, 5.918, 0.076], [10.28, 7.62, 0.161], [10.124, 6.242, 10.428], [3.02, 0.426, 6.909], [9.189, 9.101, 7.017], [10.871, 8.4, 5.767], [7.658, 4.314, 0.164], [3.412, 2.558, 3.73], [11.042, 2.282, 4.541], [2.089, 0.286, 1.181], [11.151, 6.053, 1.148], [3.687, 3.732, 1.754], [0.91, 6.047, 2.527], [9.689, 10.447, 3.785], [10.463, 1.819, 11.255], [3.33, 9.986, 4.922], [9.832, 5.884, 7.361], [7.971, 6.498, 0.121], [8.911, 3.73, 5.435], [1.413, 4.812, 5.694], [1.089, 3.484, 0.704], [9.552, 11.231, 1.317], [3.734, 8.06, 6.258], [2.337, 1.467, 2.85], [4.151, 10.083, 3.127], [3.212, 7.339, 2.635], [7.102, 7.18, 6.588], [5.919, 3.073, 2.309], [2.071, 2.233, 4.675], [7.929, 8.216, 11.176], [0.898, 8.341, 4.642], [6.819, 9.164, 2.475], [7.481, 0.536, 2.405], [6.785, 3.589, 5.641], [5.985, 9.099, 4.015], [0.362, 7.58, 1.861], [10.468, 4.453, 5.135], [8.057, 3.08, 1.371], [8.849, 4.103, 9.556], [3.528, 5.618, 2.491], [4.549, 6.794, 1.633]], "Si": [[9.736, 0.623, 5.774], [4.301, 7.607, 9.883], [1.668, 8.693, 9.236], [4.196, 10.236, 8.376], [8.444, 1.889, 8.551], [4.953, 1.792, 8.931], [5.94, 3.841, 6.839], [2.235, 6.495, 0.548], [0.174, 10.988, 10.966], [4.992, 0.94, 2.923], [10.6, 10.791, 8.321], [4.955, 0.917, 6.014], [6.81, 8.542, 8.647], [0.653, 2.771, 9.715], [2.987, 3.114, 6.961], [7.127, 11.213, 7.783], [1.48, 7.157, 6.752], [3.207, 2.399, 11.277], [1.404, 5.538, 9.022], [8.554, 11.006, 10.377], [3.167, 9.565, 0.393], [7.395, 11.219, 3.783], [1.372, 10.016, 6.381], [10.518, 8.248, 9.135], [6.37, 5.818, 8.994], [0.696, 1.76, 6.621], [3.922, 4.748, 9.932], [6.217, 2.247, 0.086], [10.011, 4.405, 7.514], [5.651, 10.332, 10.968]]}}, "run_times": ["melt and quenches on learned NEPs in LAMMPS, and an anneal on PET-MAD-S 1.6, 6 runs (136 to 137 atoms): 3,823 to 8,190 s each on 4 vCPUs (AMD EPYC, Intel Xeon).", "r²SCAN+rVV10 relaxation in VASP, 5 runs (136 to 137 atoms): 522 to 970 s each on 16 vCPUs (AMD EPYC, Intel Xeon).", "r²SCAN response to a field in VASP, 3 runs (136 to 137 atoms): 907 to 3,035 s each on 16 vCPUs (AMD EPYC, Intel Xeon).", "r²SCAN response to a field in VASP (again, by damped steps, as the Born charges had missed their sum rule) (136 atoms): 4,760 s on 16 vCPUs (AMD EPYC).", "r²SCAN+rVV10 force constants in VASP, 2 runs (136 to 137 atoms): 509 to 549 s each on 16 vCPUs (Intel Xeon).", "r²SCAN+rVV10 elastic constants in VASP, 5 runs (136 to 137 atoms): 854 to 1,766 s each on 16 vCPUs (AMD EPYC, Intel Xeon).", "HSE06 levels in VASP, 3 runs (136 to 137 atoms): 99 to 126 s each on 16 vCPUs (AMD EPYC, Intel Xeon).", "r²SCAN optical spectrum in VASP, 3 runs (136 to 137 atoms): 371 to 859 s each on 16 vCPUs (AMD EPYC, Intel Xeon).", "r²SCAN+rVV10 force constants in VASP, with no result: 451 s on 16 vCPUs (AMD EPYC)."]}